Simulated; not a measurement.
{"formula": "SiO2", "space_group": "Fm-3m", "property": "spin–orbit splittings at the band edges", "method": {"name": "r²SCAN with spin–orbit coupling", "program": "dft", "known_error": "In our tests on 11 semiconductors with no atom heavier than tellurium, r²SCAN's split-off energies were typically 5% under the measured ones (in Carrier and Wei, arXiv:cond-mat/0403409), while its gaps are usually too narrow, and its spin splittings have had only one test against measurement (Sakano et al., arXiv:1205.3005)."}, "notes": ["The bands, and so the gap, were made self-consistent with spin–orbit coupling, with no atom moved.", "The crystal has an inversion, which with time reversal keeps every level twofold, so no band's spins are split.", "The remaining notes are on the crystal's structure and ground state.", "The gap in r²SCAN is typically 20 to 30% too narrow, by our tests."], "caution": "The crystal's structure or ground state is in some doubt; see the notes after the results.", "structure": {"cell": {"a": 13.583}, "sites": [["Si", "8c", 0.25, 0.25, 0.25], ["Si", "32f", 0.1142, 0.1142, 0.1142], ["O", "32f", 0.1819, 0.1819, 0.1819], ["O", "48h", 0, 0.1375, 0.1375]], "relaxed_in": "r²SCAN", "starting_structure": "a calculated one from the Alexandria database"}, "values": {"r²SCAN_gap_without_the_coupling_eV": 6.31, "r²SCAN_gap_with_the_coupling_eV": 6.31, "valence_top_at": "Γ", "conduction_bottom_at": "Γ", "valence_spin_splitting_meV": 0, "valence_spin_splitting_coefficient_α_eV_Å": 0, "conduction_spin_splitting_meV": 0, "conduction_spin_splitting_coefficient_α_eV_Å": 0}, "measured": ["Measured on SiO2 (phase not stated): band gap 9.0 eV (300 K).", "Measured on SiO2 (hexagonal, P3121): band gap 8.9 eV (direct).", "Measured on SiO2 (phase not stated): band gap 9.0 eV (indirect)."], "ground_state": {"method": "r²SCAN", "program": "dft", "energy_above_hull_meV_per_atom": 25, "magnetic_order": "none"}, "notes_on_the_results": {"notes": ["Without the coupling, neither edge is a threefold level that lies clear of the other bands, so no split-off energy is given.", "The remaining notes are on the crystal's structure and ground state.", "The crystal lies 25 meV per atom above another structure of this formula, a measured one (COD 9005017) in space group P3_221."]}, "run_times": {"this_property": ["r²SCAN+SOC single point with band energies (30 atoms, 16 k-points, with a search for the band edges over many further k-points): 24 s on 16 vCPUs (Intel Xeon)."]}}